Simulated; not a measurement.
{"formula": "CaLaPt4Sn2", "space_group": "P-6m2", "property": "orbital make-up of the electronic states", "method": {"name": "r²SCAN, with Löwdin's projections of the states", "program": "our DFT code", "known_error": "In our tests on 61 crystals, our DFT code and VASP agreed within 0.05 eV on a centre and 1 point on a share nine times in ten, but another choice of orbitals often changes a share by 10 to 60% of itself, and typically moves a centre by 0.1 eV, or by 0.3 for an early metal's d and 0.7 for a metal's p."}, "notes": ["Our DFT code projects the states on free atoms' orbitals, made orthogonal by Löwdin's method, and our own script averages over energy, so counts and shares are approximate.", "A shell's centre is the mean energy of the middle 80% of its filled states, over all its element's atoms, and its marks are the means around their 10% and 90% points. Its count includes its share of the bonds, so a formally empty shell has one too.", "Energies are from the Fermi level, and states are counted down to −12 eV, or −17 for La 5d, Sn 5s and Sn 5p. A shell may have gaps between its marks, so its centre is a mean and needn't be a level. Weight in a distant band can pull a mark far out, and the centre too.", "Densities of states are of both spins, and are converged to about 5%, except beside narrow peaks and in dips. Those at the Fermi level are averaged over about 0.1 eV, so beside a steep edge they take in its tail.", "The rest of the states lies in shells that aren't named, such as most elements' outer s, or in no orbital, as between the atoms. Most metals' empty p shells aren't projected on, so their neighbours' counts and shares take in part of that weight.", "The empty d shell of Ca is projected on for the shares, and not for the counts.", "The d shells of Ca and La are wide enough to take in part of the neighbours' states, so their weight in the filled states and at the Fermi level can be too high.", "The f shell of La is empty in the free atom, so its count is mixed in from other states, and its weight in the filled states and at the Fermi level depends much on the projection.", "These states are calculated without spin–orbit coupling, which would split Pt 5d and Sn 5p."], "values": {"filled_shells": {"La 5d": {"electrons_per_atom": 2.1, "centre_eV": -2.85, "lower_mark_eV": -6.6, "upper_mark_eV": -0.4}, "La 4f": {"electrons_per_atom": 0.2, "centre_eV": -2.33, "lower_mark_eV": -4.6, "upper_mark_eV": -0.3}, "Pt 5d": {"electrons_per_atom": 9.1, "centre_eV": -3.18, "lower_mark_eV": -4.8, "upper_mark_eV": -1.7}, "Sn 5s": {"electrons_per_atom": 1.4, "centre_eV": -8.04, "lower_mark_eV": -9.5, "upper_mark_eV": -2.0}, "Sn 5p": {"electrons_per_atom": 2.8, "centre_eV": -3.61, "lower_mark_eV": -6.0, "upper_mark_eV": -0.4}}, "states_at_the_fermi_level_per_eV_per_atom": 0.53, "mean_states_per_eV_per_atom_in_ranges_from_the_fermi_level": {"−1.5 to 0 eV": 0.48, "−0.3 to 0 eV": 0.47, "0 to 0.3 eV": 0.5, "0 to 1.5 eV": 0.47}, "shares_at_the_fermi_level_percent": {"Sn 5p": 35, "Pt 5d": 24, "La 5d": 12, "Ca 3d": 7, "Sn 5s": 2, "La 4f": 2, "the rest": 17}, "states_at_the_fermi_level_per_eV_per_atom_of_its_element": {"Ca 3d": 0.3, "La 5d": 0.53, "La 4f": 0.082, "Pt 5d": 0.26, "Sn 5s": 0.044, "Sn 5p": 0.75}}, "structure": {"cell": {"a": 4.573, "c": 9.397}, "sites": [["Ca", "1a", 0, 0, 0], ["La", "1d", "1/3", "2/3", 0.5], ["Pt", "2g", 0, 0, 0.3252], ["Pt", "2h", "1/3", "2/3", 0.1654], ["Sn", "2i", "2/3", "1/3", 0.2367]], "relaxed_in": "r²SCAN", "starting_structure": "a calculated one from the Open Quantum Materials Database"}, "ground_state": {"method": "r²SCAN", "program": "our DFT code", "energy_above_hull_meV_per_atom": 87, "magnetic_order": "none"}, "notes_on_the_results": {"notes": ["Within 1.5 eV of the Fermi level the density of states, per eV and atom and averaged over about 0.1 eV, is highest (0.81) at the lower end of that range. Within 1.5 eV of the Fermi level it is lowest (0.32) at +0.55 eV."]}, "run_times": {"this_property": ["Our DFT code, r²SCAN single point with density of states, 2 runs (8 atoms, 324 k-points, 2,023-point k-mesh for the density of states): 74 to 79 s each on 4 vCPUs (AMD EPYC).", "Of these, the runs added for the analysis of the shells (methods run: r²SCAN) used 4.9 vCPU-minutes.", "Of these, the runs added for the analysis of the Fermi level (methods run: r²SCAN) used 5.3 vCPU-minutes.", "A calculation may also rest on runs that weren't added for it."]}}